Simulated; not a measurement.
{"formula": "V12NiGa3", "space_group": "Pmmm", "property": "relaxed structure and formation energy", "method": {"name": "r²SCAN", "program": "dft", "known_error": "On magnetic metals in our tests, it missed measured formation enthalpies by 0.08 eV per atom and volumes by 2% on average. Its competing phases and elements may have used any of our builds. Put on one zero, their energies agreed within 0.13 meV per atom in nine of ten, but about one magnetic run in fifty ended in another state."}, "notes": ["A learned potential took the relaxation's first steps, and DFT finished it. No distortion of lower symmetry was looked for, except any that an order of spins or orbitals brings, so the crystal may be unstable against one.", "The hull is built from a list of measured and predicted phases of these elements, in the same method. Most of those were relaxed by a learned potential and then loosely by DFT, which in a few left the potential's cell as it was.", "In our tests the cohesive energies of 22 transition metals missed by 0.4 eV per atom on average, and a compound carries its elements' errors in proportion.", "The states at the Fermi level are averaged over about 0.1 eV.", "A label such as V1 counts that element's sites, in the structure's order.", "The formation energy is relative to bcc V, ferromagnetic fcc Ni and α-Ga.", "Our list of phases has no other structure of this formula, so none was compared.", "r²SCAN can give a metal moments that are too large, or that the real one lacks, and can choose the wrong order."], "caution": "Some of these results are doubtful; see the notes after them.", "structure": {"cell": {"a": 4.736, "b": 4.727, "c": 9.497}, "sites": [["V", "2m", 0, 0.255, 0], ["V", "2n", 0, 0.2461, 0.5], ["V", "2s", 0.5, 0, 0.1164], ["V", "2s", 0.5, 0, 0.3685], ["V", "4x", 0.2555, 0.5, 0.2461], ["Ni", "1f", 0.5, 0.5, 0], ["Ga", "1h", 0.5, 0.5, 0.5], ["Ga", "2q", 0, 0, 0.2497]], "relaxed_in": "r²SCAN", "before_relaxation": {"source": "a calculated one from the Alexandria database", "space_group": "Pmmm", "cell": {"a": 4.741, "b": 4.747, "c": 9.561}, "sites": [["V", "2m", 0, 0.2556, 0], ["V", "2n", 0, 0.2439, 0.5], ["V", "2s", 0.5, 0, 0.1169], ["V", "2s", 0.5, 0, 0.3688], ["V", "4x", 0.2548, 0.5, 0.2449], ["Ni", "1f", 0.5, 0.5, 0], ["Ga", "1h", 0.5, 0.5, 0.5], ["Ga", "2q", 0, 0, 0.25]]}}, "values": {"formation_energy_eV_per_atom": -0.216, "energy_above_hull_meV_per_atom": 34, "cohesive_energy_eV_per_atom": 4.54, "band_gap_eV": 0.0, "states_at_fermi_level_per_eV_per_atom": 1.08, "unenhanced_sommerfeld_coefficient_mJ_per_K2_per_mol_of_atoms": 2.55, "density_g_per_cm3": 6.87, "volume_Å3_per_atom": 13.29, "magnetic_order": "antiferromagnetic", "kind_of_order_is_decided_in_this_method": false, "net_moment_μB_per_formula_unit": 0.0, "dimensions_of_bonding": 3, "is_polar": false, "nearest_neighbours_Å": {"V–V": 2.21, "V–Ni": 2.61, "V–Ga": 2.62}, "neighbours": {"V1 and V3": "10 V (2 at 2.21 to 2.41 and 8 at 2.88 to 2.91 Å), 2 Ni at 2.61 to 2.64 Å and 2 Ga at 2.66 to 2.69 Å", "V2 and V4": "10 V (2 at 2.33 to 2.50 and 8 at 2.88 to 2.95 Å) and 4 Ga at 2.62 to 2.67 Å", "V5": "10 V (2 at 2.32 to 2.42 and 8 at 2.88 to 2.95 Å), 1 Ni at 2.61 Å and 3 Ga (2 at 2.66 and 1 at 2.67 Å)", "Ni": "12 V (8 at 2.61 and 4 at 2.64 Å) [distorted icosahedron]", "Ga1 and Ga2": "12 V at 2.62 to 2.69 Å [icosahedron]"}, "lowest_mixture_of_other_formulas": [{"formula": "V3Ga", "space_group": "Fm-3m", "share_of_atoms": 0.75, "formation_energy_eV_per_atom": -0.278, "structure_is_from": "our own calculations"}, {"formula": "V3Ni", "space_group": "Pm-3n", "share_of_atoms": 0.25, "formation_energy_eV_per_atom": -0.17, "structure_is_from": "the Materials Project"}], "energy_above_that_mixture_meV_per_atom": 34}, "notes_on_the_results": {"notes": ["The relaxed crystal is itself among the listed phases, one from Alexandria.", "The magnetic order is undecided, since the lowest states are too close to rank with confidence."]}, "run_times": {"relaxation_and_ground_state": ["The learned potential PET-OMat, first guess at the structure, which DFT may not use (16 atoms): 7 s on 4 vCPUs (Intel Xeon).", "r²SCAN single point, 2 runs (16 atoms): 18 s (216 k-points, light settings) and 37 s (48 k-points, spin-polarised) on 4 vCPUs (AMD EPYC).", "r²SCAN single point, 62 runs (spin-polarised): from 13 s to 4.9 min (both of those: 16 atoms, 216 k-points, light settings) on 16 vCPUs (AMD EPYC), summing to 64 min.", "r²SCAN relaxation, 4 runs (spin-polarised): from 42 s (16 atoms, 180 k-points, 5 steps) to 3.1 min (32 atoms, 120 k-points, 8 steps) on 16 vCPUs (AMD EPYC), summing to 7.0 min.", "r²SCAN single point with band energies (16 atoms, 448 k-points, bands at 303 k-points, spin-polarised): 2.3 min on 16 vCPUs (AMD EPYC).", "Together these used 20 vCPU-hours."]}}